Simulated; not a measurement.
{"formula": "La3Cu2In9", "space_group": "Immm", "property": "optical response and colour of a metal", "method": {"name": "r²SCAN", "program": "dft", "known_error": "In our tests on 21 metals, its reflectance near 633 nm missed the measured one by 4 percentage points in the median, but by 19 to 28 in copper, TiN and AuAl₂, and in an earlier test by 38 in VN."}, "notes": ["The spectrum is that of independent particles, without local fields or spin–orbit coupling. The free electrons' damping isn't calculated, but taken as 0.1 eV. The transitions between bands are smeared by 0.1 eV, and their lifetimes, which would smooth peaks and dips, are left out.", "A reflectance is a flat surface's at normal incidence, and the colour is that of its mirror reflection in daylight. They and ε are means over polarisations. The film is free-standing and has that mean ε, and the sunlight is AM1.5G. The sphere is far smaller than the wavelength, and a value for a range is a mean over photon energy.", "r²SCAN misplaces the f levels of La, so the transitions from or to them are unreliable.", "The lowest plasmon is taken as the first energy at which ε₁ rises through zero with an ε₂ under 2, or under 5 if that zero is sharp. The strongest peak of energy loss can lie far higher. Over 8 eV ε₁ often grazes zero, so the plasmon can be many eV wide, and another zero could have counted. Its energy hasn't been tested against measurement."], "structure": {"cell": {"a": 4.666, "b": 11.147, "c": 13.338}, "sites": [["La", "2a", 0, 0, 0], ["La", "4i", 0, 0, 0.3204], ["Cu", "4h", 0, 0.2143, 0.5], ["In", "2d", 0.5, 0, 0.5], ["In", "8l", 0, 0.2787, 0.1266], ["In", "8l", 0, 0.3705, 0.3417]], "relaxed_in": "r²SCAN", "starting_structure": "a guess, made by putting other elements into a known structure and scaling its cell"}, "values": {"unscreened_plasma_energy_of_free_electrons_eV": 3.46, "least_unscreened_plasma_energy_over_polarisations_eV": 2.67, "polarisation_of_plasmon_and_onset": "along b", "lowest_plasmon_eV": 11.79, "interband_onset_eV": null, "reflectance_percent": {"450 nm": 57, "550 nm": 58, "633 nm": 59, "650 nm": 60}, "permittivity_at_633_nm": {"ε1": -3.4, "ε2": 23}, "interband_ε2": {"0.5 eV": 61, "0.75 eV": 44, "1 eV": 38, "1.25 eV": 34, "1.5 eV": 34, "2 eV": 23, "3 eV": 16, "5 eV": 6.1}, "plasmonic_quality_−ε1/ε2_at_633_nm": 0.15, "colour_CIELAB": {"L*": 81, "a*": 0, "b*": 1, "C*": 1}, "sunlight_absorbed_by_an_opaque_piece_percent": 38, "daylight_through_a_10_nm_film_percent": 20, "width_of_hyperbolic_range_eV": 0.0, "absorption_of_a_small_sphere_in_water_um2_per_um3": {"400 to 700 nm": 14, "700 to 1350 nm": 4.1}, "mean_interband_ε2_from_800_to_2500_nm": 40}, "ground_state": {"method": "r²SCAN", "program": "dft", "energy_above_hull_meV_per_atom": 62, "magnetic_order": "none"}, "notes_on_the_results": {"notes": ["The free electrons' plasma energy is 3.46 eV (3.7 along a, 3.9 along b and 2.7 along c). The plasmon is given for light polarised along b, where the crystal conducts best. With the transitions between bands, the lowest plasmon lies at 11.79 eV, where that polarisation's ε₁ rises through zero and ε₂, with the free electrons' part, is 0.26.", "For light polarised along b, the ε₂ of the transitions between bands is already over 1 at 0.3 eV, the lowest energy that is looked at, so no onset is given. A clear window, in which it stays under 1 just above the plasmon, is looked for only where the plasmon lies under 5 eV.", "At 633 nm, by axis, ε is 1.6 + 25i along a, −5.0 + 17i along b and −7.0 + 28i along c. Depending on the polarisation, it reflects 56% along a, 58% along b and 64% along c, a contrast of 8 points.", "The absorption of a small sphere of it in water has no strong, clear peak between 0.5 and 5 eV, but rises to 79 μm² per μm³ by 5 eV. The sphere's plasmon needs ε₁ near −3.5 and a small ε₂.", "From 0.52 eV to 2.34 eV, ε₁ is negative for one polarisation and positive for another. But to count as hyperbolic it has to be larger in size than ε₂ in both, and no such range is 0.05 eV wide. Within that stretch it comes nearest at 1.32 eV, where ε is 9.0 + 29i along a, −15 + 32i along b and 11 + 43i along c."]}, "run_times": {"this_property": ["r²SCAN single point with independent-particle optics (14 atoms, 192 k-points, 228 bands, k·p interpolation between the k-points): 8.2 min on 4 vCPUs (Intel Xeon)."]}}